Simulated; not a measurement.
{"formula": "Si3N4", "crystal": "β-Si3N4", "space_group": "P6_3/m", "property": "how much a point defect lowers the lattice thermal conductivity", "of": {"defect": "H between the atoms", "charge": 1, "unpaired_electrons": 0, "masses_amu": {"H": 1.0}, "1e20_per_cm3_as_percent_of_the_atoms": 0.1}, "series": ["Defects between the atoms in β-Si3N4, at a charge of +1, as scatterers of heat", "H between the atoms in β-Si3N4, at each charge, as a scatterer of heat", "H between the atoms in different crystals, at a charge of +1, as a scatterer of heat"], "method": {"programs": "VASP 6.6.1 for the forces, phono3py 4.13 for three-phonon scattering and the Boltzmann equation, FourPhonon 1.3 for four-phonon scattering, and our own scripts for the sum over the three lowest branches, isotope scattering (by Tamura's formula), relaxations, force constants and T-matrix", "steps": ["The defect's spin and starting structure were taken from a separate search of ours in VASP, among several structures. By that search's energies in r²SCAN, set against HSE06's band edges, this is its stable charge for Fermi levels from 0 to 3.36 eV above the valence-band top, in a gap of 5.77 eV.", "It was relaxed in r²SCAN in supercells of 84 and 210 sites, and from r²SCAN's structure in HSE06 and in PBEsol in 84, each at that method's own lattice constants, in a uniform background charge. Its distances and stretching constants are given for the large supercell in r²SCAN, and for the small one in the other two.", "In each of those, force constants were calculated for the guest and its first neighbours, and for any far-moved or spin-bearing atoms and their neighbours, by moves of ±0.02 Å, with symmetry used for equivalent atoms. In r²SCAN's small supercell that was done for the nearest 18 atoms, out to about the second neighbours, and every method takes the outer ones' part from there. HSE06 and PBEsol take the change from the small supercell to the large one from r²SCAN. Further out, to about 9 Å, the change in the force constants comes from the defect's strain and the pure crystal's third-order constants.", "Each phonon's rate of scattering is the T-matrix's, which holds to all orders for one defect in an endless crystal (after Mingo and others, 2010). It's averaged over the defect's orientations, multiplied by the concentration, and added to the phonon's other rates. A rate that is given for a frequency is a weighted mean over the phonons within about 12% of it, each scaled to it as the fourth power (or within about 20% and as the square, for the pure crystal's). So near a sharp resonance it can be far from the rate at that very frequency. Mass and bonds interfere, so their separate parts don't add up to the whole. A resonance here is a frequency at which one scattering channel's phase shift rises through an odd multiple of π/2, where that channel scatters as strongly as it can. It may be sharp or very broad, and is counted only if the shift goes on by at least 0.1π before it falls back. The shifts are found with the crystal's spectrum smoothed over about 0.2% of its highest frequency, so a resonance that needs a sharper feature of that spectrum, such as a flat band's edge, isn't counted. In 200 tests on coarser grids of frequencies and wavevectors, 96% gave the same result within 3%. In the others the lowest resonance moved by up to 60%, or was found on only one grid.", "The pure crystal was relaxed in each method, at 0 K and with no thermal expansion. HSE06's was relaxed in r²SCAN with the hybrid's change in the forces and stress added, as found in a supercell of 84 atoms.", "Its harmonic force constants come from moving each atom by ±0.02 Å, in r²SCAN in a supercell of 210 atoms. HSE06's and PBEsol's are those, plus the method's own difference from r²SCAN in 84 atoms. Each supercell has one k-point, away from Γ, and a cutoff of 420 eV. The dipoles' long-range part has VASP's Born charges in PBEsol, and the electronic permittivity in r²SCAN from our DFT code. It's multiplied by 1.01 in HSE06 and 0.93 in PBEsol, as fitted to their distant force constants.", "Its third- and fourth-order constants were fitted to the forces in small, randomly shaken supercells, in r²SCAN and in PBEsol. HSE06 has no fit of its own. It takes r²SCAN's, with the third order multiplied by 1.01, the ratio of the two methods' cubic forces in one shaken supercell.", "The conductivity is the lattice's alone, with three-phonon, four-phonon and natural isotope scattering, and is a mean over directions unless one is named. Relaxation times were summed over a mesh of 1,701 wavevectors, except in the three lowest branches, which our own script summed over 6,000 distinct ones that crowd towards Γ. There the three- and four-phonon rates are interpolated, with the three-phonon ones near Γ calculated on meshes two and four times as fine. For longer waves than were calculated, both are taken to fall as the square of the frequency. What the full solution of the Boltzmann equation adds to the relaxation times' result was taken from a mesh of 275 wavevectors, and the tunnelling between branches was added."], "known_error": "This method missed our pass mark against measurements at 300 K. For 11 impurities that give few free carriers, r²SCAN's added thermal resistivity is typically off by a factor of 1.6, either way, where the mark was 1.5. The worst three are off by 2.5 to 3, and the conductivity itself typically by 22%. Of 21 pairs of their samples that differ clearly, 15 are in the right order. A twelfth impurity gave no result. No interstitial is in that check. It's much worse for dopants that give free carriers. For five in Si, 3C-SiC and GaN, the measured added resistivity is typically four times r²SCAN's, and can be far more, probably because the carriers' own scattering is left out. So these values aren't those of a crystal with that many free carriers. The change in the force constants is cut off beyond the nearest atoms, in every method alike. Against r²SCAN's own forces for a frozen sound wave, on ten dopants, that put the bonds' part of the scattering off by about 10% in the middle of the acoustic band, and by a typical factor of 1.5 (2.7 at worst) at the lowest frequencies tested, either way. Against published calculations of 12 defects, r²SCAN's added resistivity is within 40% for nine. For three shallow dopants it's about two to four times smaller than theirs, which we haven't explained."}, "results": {"r²SCAN": {"mean_conductivity_at_300_K_without_free_carriers_W_per_m_K": {"pure": 208, "1e17 per cm³": 208, "1e18 per cm³": 208, "1e19 per cm³": 204, "1e20 per cm³": 180, "1e21 per cm³": 112}, "defects_per_cm3_that_lower_it_by": {"a tenth": 6.9e+19, "half": "over 1e21"}, "with_1e20_defects_per_cm3": {"fall_at_300_K_percent": 13, "added_thermal_resistivity_at_300_K_m_K_per_kW": 0.74, "conductivity_at_300_K_with_part_of_the_scattering_W_per_m_K": {"the change of the bonds alone, as if the guest had no mass": 181}, "other_conductivities_W_per_m_K": {"across c, at 300 K": {"pure": 143, "with_defects": 130}, "along c, at 300 K": {"pure": 337, "with_defects": 282}, "at 200 K": {"pure": 395, "with_defects": 314}, "at 400 K": {"pure": 137, "with_defects": 124}, "at 600 K": {"pure": 80.8, "with_defects": 76.0}, "with boundaries that limit free paths to 20 nm, at 300 K": {"pure": 25.1, "with_defects": 23.2}, "with boundaries that limit free paths to 100 nm, at 300 K": {"pure": 66.8, "with_defects": 58.0}, "with boundaries that limit free paths to 1000 nm, at 300 K": {"pure": 143, "with_defects": 120}}, "below_which_half_of_the_heat_is_carried_by_relaxation_times_at_300_K": {"frequency_THz": {"pure": 5.0}, "free_path_nm": {"pure": 260}}, "mean_scattering_rates_of_phonons_at_300_K_per_ns": {"2 THz": {"by_the_defects": 0.07, "by_their_bonds_alone": 0.07, "in_the_pure_crystal": 5.8}, "3 THz": {"by_the_defects": 0.44, "by_their_bonds_alone": 0.44, "in_the_pure_crystal": 13}, "4 THz": {"by_the_defects": 1.4, "by_their_bonds_alone": 1.4, "in_the_pure_crystal": 17}, "6 THz": {"by_the_defects": 9.2, "by_their_bonds_alone": 8.8, "in_the_pure_crystal": 37}, "8 THz": {"by_the_defects": 15, "by_their_bonds_alone": 15, "in_the_pure_crystal": 52}, "12 THz": {"by_the_defects": 36, "by_their_bonds_alone": 35, "in_the_pure_crystal": 86}}}, "lowest_resonance": "none up to 14 THz, below which over 90% of the pure crystal's heat is carried", "the_guest's_neighbours": [{"to": "1 N", "distance_Å": 1.08, "stretching_constant_eV_per_Å2": 19.4}, {"to": "1 N", "distance_Å": 1.63, "stretching_constant_eV_per_Å2": -2.4}, {"to": "3 Si", "distance_Å": 2.2, "stretching_constant_eV_per_Å2": 3.3}, {"to": "3 Si", "distance_Å": 2.45, "stretching_constant_eV_per_Å2": 2.2}, {"to": "3 N", "distance_Å": 2.46, "stretching_constant_eV_per_Å2": -0.2}], "principal_stiffnesses_against_moving_that_atom_alone_eV_per_Å2": {"H": [6.7, 6.7, 20.2]}}, "HSE06": {"mean_conductivity_at_300_K_without_free_carriers_W_per_m_K": {"pure": 207, "1e17 per cm³": 207, "1e18 per cm³": 207, "1e19 per cm³": 204, "1e20 per cm³": 179, "1e21 per cm³": 111}, "defects_per_cm3_that_lower_it_by": {"a tenth": 6.8e+19, "half": "over 1e21"}, "with_1e20_defects_per_cm3": {"fall_at_300_K_percent": 13, "added_thermal_resistivity_at_300_K_m_K_per_kW": 0.75, "conductivity_at_300_K_with_part_of_the_scattering_W_per_m_K": {"the change of the bonds alone, as if the guest had no mass": 179}, "other_conductivities_W_per_m_K": {"across c, at 300 K": {"pure": 143, "with_defects": 129}, "along c, at 300 K": {"pure": 336, "with_defects": 280}, "at 200 K": {"pure": 391, "with_defects": 309}, "at 400 K": {"pure": 137, "with_defects": 124}, "at 600 K": {"pure": 81.0, "with_defects": 76.2}, "with boundaries that limit free paths to 20 nm, at 300 K": {"pure": 25.3, "with_defects": 23.4}, "with boundaries that limit free paths to 100 nm, at 300 K": {"pure": 67.2, "with_defects": 58.4}, "with boundaries that limit free paths to 1000 nm, at 300 K": {"pure": 143, "with_defects": 121}}, "below_which_half_of_the_heat_is_carried_by_relaxation_times_at_300_K": {"frequency_THz": {"pure": 5.0}, "free_path_nm": {"pure": 260}}, "mean_scattering_rates_of_phonons_at_300_K_per_ns": {"2 THz": {"by_the_defects": 0.071, "by_their_bonds_alone": 0.071, "in_the_pure_crystal": 6.0}, "3 THz": {"by_the_defects": 0.45, "by_their_bonds_alone": 0.45, "in_the_pure_crystal": 13}, "4 THz": {"by_the_defects": 1.4, "by_their_bonds_alone": 1.4, "in_the_pure_crystal": 17}, "6 THz": {"by_the_defects": 9.2, "by_their_bonds_alone": 8.7, "in_the_pure_crystal": 37}, "8 THz": {"by_the_defects": 15, "by_their_bonds_alone": 15, "in_the_pure_crystal": 53}, "12 THz": {"by_the_defects": 36, "by_their_bonds_alone": 35, "in_the_pure_crystal": 86}}}, "lowest_resonance": "none up to 14 THz, below which over 90% of the pure crystal's heat is carried", "the_guest's_neighbours": [{"to": "1 N", "distance_Å": 1.07, "stretching_constant_eV_per_Å2": 20.9}, {"to": "1 N", "distance_Å": 1.63, "stretching_constant_eV_per_Å2": -2.5}, {"to": "3 Si", "distance_Å": 2.19, "stretching_constant_eV_per_Å2": 3.3}, {"to": "3 Si", "distance_Å": 2.45, "stretching_constant_eV_per_Å2": 2.2}, {"to": "3 N", "distance_Å": 2.45, "stretching_constant_eV_per_Å2": -0.3}], "principal_stiffnesses_against_moving_that_atom_alone_eV_per_Å2": {"H": [6.7, 6.7, 21.7]}}, "PBEsol": {"mean_conductivity_at_300_K_without_free_carriers_W_per_m_K": {"pure": 165, "1e17 per cm³": 165, "1e18 per cm³": 164, "1e19 per cm³": 162, "1e20 per cm³": 142, "1e21 per cm³": 88.3}, "defects_per_cm3_that_lower_it_by": {"a tenth": 6.7e+19, "half": "over 1e21"}, "with_1e20_defects_per_cm3": {"fall_at_300_K_percent": 14, "added_thermal_resistivity_at_300_K_m_K_per_kW": 0.95, "conductivity_at_300_K_with_part_of_the_scattering_W_per_m_K": {"the change of the bonds alone, as if the guest had no mass": 143}, "other_conductivities_W_per_m_K": {"across c, at 300 K": {"pure": 113, "with_defects": 103}, "along c, at 300 K": {"pure": 267, "with_defects": 222}, "at 200 K": {"pure": 306, "with_defects": 241}, "at 400 K": {"pure": 110, "with_defects": 99.3}, "at 600 K": {"pure": 65.5, "with_defects": 61.5}, "with boundaries that limit free paths to 20 nm, at 300 K": {"pure": 23.3, "with_defects": 21.5}, "with boundaries that limit free paths to 100 nm, at 300 K": {"pure": 59.0, "with_defects": 51.1}, "with boundaries that limit free paths to 1000 nm, at 300 K": {"pure": 118, "with_defects": 100}}, "below_which_half_of_the_heat_is_carried_by_relaxation_times_at_300_K": {"frequency_THz": {"pure": 4.9}, "free_path_nm": {"pure": 210}}, "mean_scattering_rates_of_phonons_at_300_K_per_ns": {"2 THz": {"by_the_defects": 0.1, "by_their_bonds_alone": 0.1, "in_the_pure_crystal": 7.8}, "3 THz": {"by_the_defects": 0.62, "by_their_bonds_alone": 0.62, "in_the_pure_crystal": 17}, "4 THz": {"by_the_defects": 1.8, "by_their_bonds_alone": 1.8, "in_the_pure_crystal": 21}, "6 THz": {"by_the_defects": 8.5, "by_their_bonds_alone": 8.3, "in_the_pure_crystal": 45}, "8 THz": {"by_the_defects": 20, "by_their_bonds_alone": 21, "in_the_pure_crystal": 66}, "12 THz": {"by_the_defects": 50, "by_their_bonds_alone": 49, "in_the_pure_crystal": 110}}}, "lowest_resonance": "none up to 13 THz, below which over 90% of the pure crystal's heat is carried", "the_guest's_neighbours": [{"to": "1 N", "distance_Å": 1.11, "stretching_constant_eV_per_Å2": 14.6}, {"to": "1 N", "distance_Å": 1.58, "stretching_constant_eV_per_Å2": -2.7}, {"to": "3 Si", "distance_Å": 2.22, "stretching_constant_eV_per_Å2": 3.2}, {"to": "3 Si", "distance_Å": 2.43, "stretching_constant_eV_per_Å2": 2.3}, {"to": "3 N", "distance_Å": 2.47, "stretching_constant_eV_per_Å2": -0.2}], "principal_stiffnesses_against_moving_that_atom_alone_eV_per_Å2": {"H": [6.4, 6.4, 15.1]}}}, "agreement": "At 300 K, 1e20 of these defects per cm³ lower the mean conductivity by 13% in r²SCAN, 13% in HSE06 and 14% in PBEsol. So the methods roughly agree on the added resistivity, whose largest value is 1.29 times the smallest. None of them has a resonance in the range that was searched.", "structure": {"host": {"cell_in_Å": {"r²SCAN": {"a": 7.605, "c": 2.906}, "HSE06": {"a": 7.598, "c": 2.902}, "PBEsol": {"a": 7.626, "c": 2.911}}, "sites_in_r²SCAN": [["Si", "6h", 0.1754, 0.406, 0.25], ["N", "2c", 0.3333, 0.6667, 0.25], ["N", "6h", 0.3303, 0.299, 0.25]], "starting_structure": "a measured one from the Crystallography Open Database"}, "the_guest's_place_in_r²SCAN_as_fractions_of_the_cell": [0.333, 0.667, 0.834], "nearby_atoms_in_r²SCAN_in_Å_from_the_guest_with_x_along_a_and_y_in_the_plane_of_a_and_b": [["H", 0.0, 0.0, 0.0], ["N", 0.0, 0.0, 1.08], ["N", 0.0, 0.0, -1.63], ["Si", -0.21, -1.81, 1.22], ["Si", -1.47, 1.09, 1.22], ["Si", 1.68, 0.72, 1.22], ["Si", -0.21, -1.75, -1.71], ["Si", -1.41, 1.05, -1.71], ["Si", 1.62, 0.7, -1.71], ["N", 2.43, 0.23, -0.24], ["N", -1.02, -2.22, -0.24], ["N", -1.42, 1.99, -0.24], ["N", -2.8, 0.02, 1.21], ["N", 1.41, 2.41, 1.21], ["N", 1.38, -2.43, 1.21], ["N", -2.79, 0.02, -1.7], ["N", 1.41, 2.41, -1.7], ["N", 1.38, -2.42, -1.7]]}, "notes": {"on all the methods": ["These values are for this defect alone, spread at random, with no clusters or precipitates. The higher concentrations may be far more than the crystal can dissolve.", "A charged defect comes with free carriers or with other defects that balance its charge, and their own scattering is left out, as is any heat that carriers conduct. For a shallow dopant, the free carriers can scatter more than the dopant does.", "The charge's pull on the ions is included only within the supercell. In 16 tests in r²SCAN, carrying it on to 11 Å by Coulomb's law typically raised the added resistivity by about 10% (from −4 to +21%), so it's probably a little low here, unless other charges screen that pull. The rates at the lowest frequencies typically rose by half, and at most nearly threefold, while some others fell. In 56 more tests it moved the lowest resonance by over 10% in about a tenth, and at most by a factor of two.", "Spin–orbit coupling is left out.", "In r²SCAN, the added resistivity at 1e20 per cm³ changes by 0.74% without the finest mesh of wavevectors, by relaxation times, and by 2.1% if the second neighbours' own force constants come from the strain alone.", "Our conductivity of pure β-Si3N4 is about twice the measured one in r²SCAN and HSE06, and 1.5 times in PBEsol. Li and others (1999) found 69 W/(m K) across c and 180 along it, in single grains of a ceramic, and Tatsumi, Togo and Tanaka (arXiv:1612.08480), who quote that, calculated nearly the same. We haven't explained the gap, though fresh force constants in PBEsol gave our own value again within 5%. So our conductivities, and the shares by which defects lower them, may be much too high.", "The pure crystal's own force constants and scattering rates were calculated once beforehand, in 600 core-hours, which the runs below leave out.", "VASP prints its BRMIX warning once in a charged cell's first, rough run, since that starts from neutral atoms' density. That one is harmless."]}, "run_times": ["r²SCAN relaxation in VASP (85 atoms): 476 s on 16 vCPUs (AMD EPYC).", "r²SCAN force constants in VASP, 2 runs (85 atoms): 320 to 1,466 s each on 16 vCPUs (AMD EPYC).", "the change in the force constants, and the supercell's stability, 4 runs: 2 s each on 4 vCPUs (AMD EPYC, Intel Xeon).", "r²SCAN relaxation in VASP (211 atoms): 735 s on 32 vCPUs (AMD EPYC).", "r²SCAN force constants in VASP, 6 runs (211 atoms): 863 to 1,948 s each on 32 vCPUs (AMD EPYC, Intel Xeon).", "the T-matrix, and the Boltzmann equation in phono3py, 3 runs: 130 to 158 s each on 16 vCPUs (Intel Xeon).", "the scattering's phase shifts, for any resonances, 3 runs: 61 to 68 s each on 16 vCPUs (AMD EPYC, Intel Xeon).", "HSE06 relaxation in VASP (85 atoms): 382 s on 16 vCPUs (AMD EPYC).", "HSE06 force constants in VASP, 3 runs (85 atoms): 1,481 to 1,927 s each on 16 vCPUs (AMD EPYC).", "PBEsol relaxation in VASP (85 atoms): 135 s on 16 vCPUs (AMD EPYC).", "PBEsol force constants in VASP (85 atoms): 781 s on 16 vCPUs (AMD EPYC)."]}